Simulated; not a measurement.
{"formula": "ScPtBi", "space_group": "F-43m", "property": "Seebeck coefficient against doping and temperature", "of": {"carriers": "holes"}, "method": {"name": "Boltzmann equation at a constant relaxation time, on r²SCAN's bands with spin–orbit coupling", "program": "The DFT code and BoltzTraP2 26.3.1", "known_error": "In our tests on six undoped semimetals at 300 K, it had the wrong sign in four, and missed the measured coefficients by 9 to 177 μV/K. In later tests with the DFT code on ScAs and WSi₂, whose bands overlap by over 1 eV, it had the right signs, and missed their small coefficients by up to 7 μV/K. In our tests on 18 doped crystals with gaps under 1 eV in r²SCAN, it missed 76 measured coefficients by 24 μV/K in the median, and nine in ten by under 100."}, "notes": ["BoltzTraP2 interpolated the bands from 100 k-points that symmetry leaves distinct, and misses further points near the edges by about 2 meV.", "Each mass is that of one parabolic band with as many holes and the same conductivity or Seebeck coefficient. Those are of the holes alone, and count the undoped crystal's own among them.", "While one sign of carrier conducts, the coefficient depends on how the relaxation time changes with energy, and not on its length. The second set of values has scattering in proportion to the density of states, which in doped crystals missed measurements by more, nearly always falling short, and sometimes had the wrong sign.", "Doping only moves the Fermi level in the static crystal's bands, which is crude at 10²¹ per cm³. Phonon drag and polarons are left out, and whether the crystal can be so doped or so heated isn't calculated."], "caution": "Some of these results are doubtful; see the notes after them.", "values": {"net_doping_per_cm3": [1e+18, 1e+19, 1e+20, 1e+21], "seebeck_coefficient_microvolt_per_K": {"300 K": [17, 104, 75, 24], "600 K": [5, 42, 123, 50], "900 K": [-3, 15, 119, 75]}, "seebeck_coefficient_with_scattering_by_density_of_states_microvolt_per_K": {"300 K": [-23, 31, 38, 3], "600 K": [-13, 2, 59, 8], "900 K": [-2, 4, 49, 17]}, "conductivity_over_relaxation_time_1e18_per_ohm_m_s": {"300 K": [0.98, 1.2, 6.6, 44], "600 K": [2.7, 2.8, 6.5, 43], "900 K": [5.2, 5.2, 7.4, 43]}, "undoped_seebeck_coefficient_microvolt_per_K": {"300 K": 4, "600 K": 1, "900 K": -5}, "undoped_seebeck_coefficient_with_scattering_by_density_of_states_microvolt_per_K": {"300 K": -30, "600 K": -15, "900 K": -3}, "undoped_conductivity_over_relaxation_time_1e18_per_ohm_m_s": {"300 K": 0.98, "600 K": 2.7, "900 K": 5.2}, "undoped_carriers_of_each_sign_per_cm3": {"300 K": 5.9e+18, "600 K": 1.9e+19, "900 K": 4.2e+19}, "fermi_level_below_the_valence_band_top_eV": {"300 K": [-0.01, 0.02, 0.13, 0.48], "600 K": [-0.01, 0.0, 0.11, 0.47], "900 K": [-0.01, 0.0, 0.09, 0.46]}, "conductivity_mass_in_electron_masses": {"300 K": [0.37, 0.37, 0.42, 0.64], "600 K": [0.41, 0.42, 0.45, 0.65], "900 K": [0.46, 0.47, 0.49, 0.66]}, "seebeck_mass_in_electron_masses": {"300 K": [0.53, 0.53, 0.56, 0.79], "600 K": [0.56, 0.56, 0.59, 0.84], "900 K": [0.6, 0.6, 0.63, 0.87]}, "highest_power_factor_over_relaxation_time_1e10_W_per_m_K2_s": {"300 K": 4.0, "600 K": 11, "900 K": 24}, "doping_at_that_power_factor_per_cm3": {"300 K": 6e+19, "600 K": 2e+20, "900 K": 1e+21}, "seebeck_coefficient_at_that_power_factor_microvolt_per_K": {"300 K": 98, "600 K": 98, "900 K": 75}, "with_a_coefficient_of_at_least_100_microvolt_per_K": {"highest_power_factor_over_relaxation_time_1e10_W_per_m_K2_s": {"300 K": 4.0, "600 K": 11, "900 K": 22}, "doping_at_that_power_factor_per_cm3": {"300 K": 5e+19, "600 K": 2e+20, "900 K": 4e+20}, "seebeck_coefficient_at_that_power_factor_microvolt_per_K": {"300 K": 101, "600 K": 101, "900 K": 101}}, "gap_of_these_bands_eV": 0.0}, "structure": {"cell": {"a": 6.487}, "sites": [["Sc", "4a", 0, 0, 0], ["Pt", "4c", 0.25, 0.25, 0.25], ["Bi", "4b", 0.5, 0.5, 0.5]], "relaxed_in": "r²SCAN", "starting_structure": "a calculated one, made by putting other elements into a structure from the Materials Project or the Crystallography Open Database and relaxing it with the learned potential PET-OMat"}, "ground_state": {"method": "r²SCAN", "program": "dft", "energy_above_hull_meV_per_atom": 0, "magnetic_order": "none"}, "notes_on_the_results": {"notes": ["The undoped crystal's own electrons and holes change the coefficient by 10 μV/K or more up to 10¹⁹ per cm³ at 300 K, up to 10²⁰ at 600 K and up to 10²⁰ at 900 K, and the second set's often at heavier doping and lower temperature too. Those values, of which some even have their sign reversed, hang on the gap, and on giving electrons and holes the same relaxation time. HSE06 gives these bands no gap.", "The bands have next to no gap or overlap, against a gap or overlap of under 0.05 eV without spin–orbit coupling. A narrow gap or an overlap can change much with the method, and these results with it.", "Within 0.3 eV of their top, the valence bands have maxima at Γ (one valley).", "If the real crystal has a gap, even HSE06 may leave it too narrow or closed, since the structure was relaxed without one, which can move the bonds that set it.", "The undoped values hang on the gap, and the coefficient above all on the assumption that electrons and holes have the same relaxation time. At 300 and 600 K the two sets disagree even in its sign, so the bands alone don't settle it.", "The highest power factor is sought among the dopings of 10¹⁷ to 10²¹ per cm³ that give the coefficient the carriers' own sign, and leave the Fermi level within 0.5 eV of the gap. At 900 K it is still rising at one of those limits. At 300, 600 and 900 K its coefficient is under 100 μV/K in size, so the carriers' own conduction of heat would leave a poor thermoelectric.", "The remaining notes are on the crystal's structure and ground state.", "The ground state's bands, in r²SCAN, touch or overlap only slightly, and that functional can close a real gap."]}, "run_times": {"this_property": ["r²SCAN+SOC single point with band energies, 4 runs (3 atoms, 9×9×9 k-mesh): from 9 s (bands at 51 k-points) to 21 s (bands at 11 k-points) on 4 vCPUs, summing to 56 s.", "BoltzTraP2, band interpolation and Boltzmann transport (3 atoms, 10 bands, 100 irreducible k-points): 15 s on 4 vCPUs (AMD EPYC).", "BoltzTraP2, band interpolation and search for valleys (3 atoms, 10 bands, 100 irreducible k-points): 13 s on 4 vCPUs (AMD EPYC).", "Together these used 5.6 vCPU-minutes."]}}